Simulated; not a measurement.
{"formula": "NH4GaF4", "space_group": "I4/mcm", "property": "refractive index and optical absorption", "method": {"name": "r²SCAN+rVV10 by independent particles, moved to HSE06's gap, without excitons, local fields, phonons or spin–orbit coupling", "program": "dft", "known_error": "In our tests on 54 crystals with direct gaps over 1.2 eV, it missed the refractive index measured below the gap by 3% on average, while Abbe numbers were about a quarter too high, and absorption near the edge was often only half the measured."}, "notes": ["Local fields would lower the index and the absorption most for light polarised perpendicular to its layers. In our tests on four layered semiconductors, that index less the one within the layers was 0.2 to 0.6 too high, so a large birefringence may be half the real one, and a small one many times too small or of the wrong sign.", "The onsets rest on HSE06's gap, which is too narrow in such halides, and leave out excitons, which lower a real edge and so take back part of that error. In our tests on five, that gap lay from 1.5 eV under the measured edge of absorption to 0.3 above it.", "The remaining notes are on the crystal's structure and ground state.", "A real form can lie above another if it is made at high pressure or temperature. DFT can also misrank two forms, as r²SCAN puts rutile above anatase, and hcp Co above bcc.", "The gap in r²SCAN+rVV10 is typically 20 to 30% too narrow, by our tests."], "values": {"refractive_index_at_long_wavelengths": 1.45, "electronic_permittivity": 2.1, "refractive_index_at_589_nm": 1.46, "birefringence_at_long_wavelengths": 0.001, "birefringence_at_589_nm": 0.001, "abbe_number": 99, "onset_of_direct_absorption_at_1_per_μm_eV": 8.32, "onset_above_band_gap_eV": 0.47, "onset_of_direct_absorption_at_10_per_μm_eV": 8.7, "direct_absorption_at_589_nm_per_μm": 0, "efficiency_of_an_ideal_solar_cell_0.5_μm_thick_by_direct_absorption_percent": 0.0}, "structure": {"cell": {"a": 5.218, "c": 12.646}, "sites": [["N", "4b", 0, 0.5, 0.25], ["H", "16l", 0.1123, 0.6123, 0.2026], ["Ga", "4c", 0, 0, 0], ["F", "8f", 0, 0, 0.1452], ["F", "8h", 0.1825, 0.6825, 0]], "relaxed_in": "r²SCAN+rVV10", "starting_structure": "a calculated one from the Materials Project"}, "ground_state": {"method": "r²SCAN+rVV10", "program": "dft", "energy_above_hull_meV_per_atom": 26, "magnetic_order": "none"}, "notes_on_the_results": {"notes": ["Every transition is moved up by 1.46 eV, which makes the least direct gap 7.85 eV, as in HSE06. That is also its band gap.", "The transition across r²SCAN+rVV10's least direct gap, at Γ, is forbidden or nearly so: its Kane energy 2|p|²/m is under 0.01 eV. The first transition at that point whose mean Kane energy is 1 eV or more lies 0.45 eV higher.", "Direct absorption that is under 1 per μm, but can still matter in a thick piece, begins at the least direct gap of 7.85 eV.", "Some polarisation reaches 1 per μm at 8.31 eV, and at 8.40 eV all of them do, a spread of 0.09 eV. By axis, it is first reached at 8.31 eV across c and 8.40 eV along c.", "Up to 15 eV, the mean ε₂, smoothed, has peaks of 1.1 at 11.4 eV and 1.6 at 13.5 eV.", "The remaining notes are on the crystal's structure and ground state.", "The crystal lies 26 meV per atom above another structure of this formula, one built by analogy with a form of NH₄AlF₄, in space group P4_2/mbc."]}, "run_times": {"this_property": ["HSE06 single point with band energies (20 atoms, 32 k-points, bands at 3 k-points): 17 s on 16 vCPUs (AMD EPYC).", "r²SCAN+rVV10 single point with independent-particle optics, 2 runs (20 atoms, 147 k-points): 20 s (1 k-point for the optics, 34 empty bands) and 1.7 min (48 empty bands) on 4 vCPUs (AMD EPYC).", "Together these used 13 vCPU-minutes."]}}